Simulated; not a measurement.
{"formula": "Gd2HfO5", "space_group": "Cmcm", "property": "band gap", "method": {"name": "HSE06, without phonons or spin–orbit coupling, but for the values that name the coupling", "program": "dft"}, "notes": ["HSE06's band edges were sought on its k-mesh, at points where the ground state's bands lie at or near their edges, and where its own levels pointed to a narrower gap. So a place that symmetry doesn't fix is usually taken from those bands, and is only rough.", "That is with the moments along c, and is only an estimate, since a magnet's band edges may be other states in the two methods.", "Coordinates of k are in the reciprocal axes of the conventional cell.", "The remaining notes are on the crystal's structure and ground state.", "r²SCAN can choose the wrong magnetic order, or give one to a crystal that really has none."], "caution": "The crystal's structure or ground state is in some doubt; see the notes after the results.", "structure": {"cell": {"a": 4.117, "b": 11.399, "c": 10.923}, "sites": [["Gd", "8f", 0, 0.1392, 0.0676], ["Hf", "4c", 0, 0.8252, 0.25], ["O", "4c", 0, 0.2706, 0.25], ["O", "8f", 0, 0.0491, 0.6195], ["O", "8f", 0, 0.2881, 0.5902]], "relaxed_in": "r²SCAN", "starting_structure": "a calculated one from the Materials Project"}, "values": {"band_gap_eV": 5.43, "gap_type": "indirect", "valence_top_at": "near k = (0.36, 0, 0)", "conduction_bottom_at": "Γ", "least_direct_gap_eV": 5.59, "least_direct_gap_at": "Γ", "band_gap_with_spin_orbit_eV": 5.41}, "ground_state": {"method": "r²SCAN", "program": "dft", "energy_above_hull_meV_per_atom": 55, "band_gap_eV": 4.25, "band_gap_with_spin_orbit_eV": 4.23, "magnetic_order": "antiferromagnetic"}, "notes_on_the_results": {"notes": ["The gap with spin–orbit coupling is HSE06's, less the 0.02 eV that the coupling takes from the gap in r²SCAN on this structure.", "The remaining notes are on the crystal's structure and ground state.", "Another structure of this formula, one from the Materials Project in space group Pnma, lies 6 meV per atom below the crystal."], "on_the_method": {"known_error": "In our tests on crystals other than halides to which it gave 4 to 6 eV, HSE06 missed 14 measured band gaps by 0.4 eV on average, nearly always too narrow, and 28 edges of absorption by as much, either way."}}, "run_times": {"this_property": ["HSE06 single point with band energies (16 atoms, 24 k-points, bands at 1 k-point, spin-polarised): 3.0 min on 16 vCPUs (Intel Xeon)."]}}